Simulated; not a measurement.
{"material": "monolayer MoSi₂N₄ on Ti₂CCl₂", "family": "contacts to monolayer semiconductors", "design": {"channel": "MoSi2N4", "contact": "Ti2CCl2", "face": null}, "system": "monolayer MoSi₂N₄ on Ti₂CCl₂", "channel": "MoSi₂N₄", "contact": "Ti₂CCl₂", "contact_structure": "chlorine-ended MXene", "contact_face": "(0001)", "method": "One unstrained sheet on a slab of the contact, relaxed in r²SCAN+rVV10 by our DFT code, with 0.1 eV of Gaussian smearing, from a structure that the learned potential PET-MAD had chosen and relaxed. The free sheet's HSE06 band edges, with spin–orbit shifts from r²SCAN in VASP, are placed by the electrostatic potential at the sheet's innermost atoms. The values are the cells' weighted mean.", "check_against_measurements": {"summary": "Against published spectra of 18 monolayers on clean conductors (such as those of Bruix et al.), hole barriers were 0.20 eV off (root mean square, and 0.64 at worst), and the change from one channel to another 0.13 eV off, while three monolayer transistors' electron barriers (Xing et al. and Liu et al.) were 0.16 to 0.63 eV under the calculated ones. The change from one contact to another is much less sure: in those spectra it was 0.23 eV off, no better than predicting no change (0.20), and in devices, mostly of thicker flakes that were calculated as one sheet, it was 0.34 eV off against 0.42, a gain that rests on one laboratory's series, with only 5 of 14 large calculated changes measured at half their size or more. One more measured contact gave no result, as its relaxation didn't settle. A later comparison, with one spectrum each of MoSSe, WSSe, PtTe₂, phosphorene, arsenene and PbI₂ (such as that of Sakano et al.), was worse: their hole barriers were 0.38 eV off (0.73 for phosphorene), and a change of channel 0.41 eV, against 0.73 for predicting none. Beyond those, only the dichalcogenides of Mo and W, PtSe₂, InSe and GaSe were compared. The other properties, the metallic compounds and most of the other contacts weren't.", "properties": {"electron barrier": {"bar": "missed, with an error of 0.23 eV in a change of contact in spectra, against 0.20 for predicting no change, though it met the bar in devices and, over all the spectra, for a change of channel", "least_change_taken_as_resolved": "0.45 eV"}, "hole barrier": {"bar": "missed, with an error of 0.23 eV in a change of contact in spectra, against 0.20 for predicting no change, though it met the bar in devices and, over all the spectra, for a change of channel", "least_change_taken_as_resolved": "0.45 eV"}}, "failed": {"a barrier's change between two contacts, against spectra": "an error in a change of 0.23 eV, against a bar of 0.40 and 0.20 for predicting no change, though it beat that against devices"}}, "limits": "This is an ideal, clean and static contact to an undoped sheet, unlike a metal that is evaporated straight onto one. The free sheet's edges are moved rigidly, which leaves out the contact's screening of the gap and the mixing of their states. Barriers read from transistors can be far lower. Only pure Fe, Co and Ni have spin, and no charge density wave is looked for. The sheet can shift one thin slab's work function by up to about 0.3 eV.", "definitions": "The electron barrier is the sheet's conduction edge less the Fermi level, and the hole barrier the Fermi level less its valence edge. The spacing is between the two facing planes of atoms. The work of separation parts the two without letting either relax.", "free_sheet": {"structure": "MoSi₂N₄ type (α₁)", "lattice_A": [2.889, 2.889], "ionisation_energy_eV": 5.873, "electron_affinity_eV": 3.496}, "values": {"electron_barrier_eV": 1.355, "hole_barrier_eV": 1.022, "work_function_of_slab_underside_eV": 4.865, "vacuum_level_change_on_adding_sheet_eV": -0.015, "rigid_work_of_separation_J_per_m2": 0.286, "spacing_between_outer_planes_A": 3.301}, "cells": [{"contact_thickness": "2 layers", "contact_strains": [0.0377, 0.0377], "area_A2": 28.92, "weight": 1, "values": {"electron_barrier_eV": 1.355, "hole_barrier_eV": 1.022, "work_function_of_slab_underside_eV": 4.865, "vacuum_level_change_on_adding_sheet_eV": -0.015, "rigid_work_of_separation_J_per_m2": 0.286, "spacing_between_outer_planes_A": 3.301}, "largest_force_eV_per_A": 0.039, "structure_from_learned_potential": {"cell_A": [[5.779, 0.0, 0.0], [-2.889, 5.004, 0.0], [0.0, 0.0, 38.326]], "symbols": ["Mo", "N", "Si", "N", "N", "Si", "N", "Mo", "N", "Si", "N", "N", "Si", "N", "Mo", "N", "Si", "N", "N", "Si", "N", "Mo", "N", "Si", "N", "N", "Si", "N", "Cl", "Cl", "Cl", "Ti", "Ti", "Ti", "C", "C", "C", "Ti", "Ti", "Ti", "Cl", "Cl", "Cl", "Cl", "Cl", "Cl", "Ti", "Ti", "Ti", "C", "C", "C", "Ti", "Ti", "Ti", "Cl", "Cl", "Cl"], "positions_A": [[0.428, 2.367, 27.824], [0.427, 4.034, 29.086], [0.427, 4.03, 30.82], [1.872, 3.197, 31.326], [0.428, 4.036, 26.563], [0.429, 4.038, 24.824], [1.875, 3.207, 24.326], [-1.017, 4.868, 27.824], [-1.018, 6.537, 29.086], [-1.017, 6.533, 30.82], [0.428, 5.699, 31.326], [-1.016, 6.54, 26.564], [-1.012, 6.544, 24.825], [0.432, 5.706, 24.331], [3.317, 2.367, 27.825], [3.316, 4.034, 29.086], [3.317, 4.03, 30.82], [4.762, 3.197, 31.326], [3.316, 4.037, 26.564], [3.318, 4.042, 24.826], [4.76, 3.206, 24.332], [1.872, 4.868, 27.824], [1.871, 6.536, 29.086], [1.872, 6.533, 30.82], [3.317, 5.699, 31.325], [1.872, 6.539, 26.565], [1.874, 6.542, 24.828], [3.321, 5.712, 24.333], [-0.002, -0.004, 21.096], [2.888, 1.671, 21.098], [0.005, 3.339, 21.097], [-1.926, 3.339, 19.466], [3.853, 0.002, 19.466], [0.964, 1.67, 19.467], [1.926, 0.0, 18.382], [-0.964, 1.668, 18.382], [1.926, 3.336, 18.381], [-0.001, 0.001, 17.292], [2.888, 1.669, 17.292], [-0.001, 3.337, 17.292], [-1.926, 3.336, 15.665], [3.852, 0.0, 15.665], [0.963, 1.668, 15.665], [0.0, 0.0, 12.439], [2.889, 1.668, 12.439], [0.0, 3.336, 12.439], [-1.926, 3.336, 10.808], [3.852, 0.0, 10.808], [0.963, 1.668, 10.808], [1.926, 0.0, 9.72], [-0.963, 1.668, 9.72], [1.926, 3.336, 9.72], [0.0, 0.0, 8.631], [2.889, 1.668, 8.631], [0.0, 3.336, 8.631], [-1.926, 3.336, 7.0], [3.852, 0.0, 7.0], [0.963, 1.668, 7.0]]}, "structure_after_dft": {"cell_A": [[5.779, 0.0, 0.0], [-2.889, 5.004, 0.0], [0.0, 0.0, 38.326]], "symbols": ["Mo", "N", "Si", "N", "N", "Si", "N", "Mo", "N", "Si", "N", "N", "Si", "N", "Mo", "N", "Si", "N", "N", "Si", "N", "Mo", "N", "Si", "N", "N", "Si", "N", "Cl", "Cl", "Cl", "Ti", "Ti", "Ti", "C", "C", "C", "Ti", "Ti", "Ti", "Cl", "Cl", "Cl", "Cl", "Cl", "Cl", "Ti", "Ti", "Ti", "C", "C", "C", "Ti", "Ti", "Ti", "Cl", "Cl", "Cl"], "positions_A": [[0.424, 2.362, 27.809], [0.423, 4.03, 29.054], [0.423, 4.029, 30.788], [1.868, 3.195, 31.284], [0.424, 4.029, 26.564], [0.423, 4.029, 24.83], [1.868, 3.196, 24.332], [-1.021, 4.864, 27.809], [-1.021, 6.532, 29.054], [-1.022, 6.532, 30.788], [0.423, 5.698, 31.284], [-1.02, 6.533, 26.564], [-1.02, 6.533, 24.831], [0.424, 5.697, 24.336], [3.313, 2.362, 27.81], [3.313, 4.03, 29.054], [3.312, 4.03, 30.788], [4.757, 3.195, 31.284], [3.312, 4.03, 26.565], [3.312, 4.031, 24.831], [4.756, 3.196, 24.336], [1.868, 4.864, 27.809], [1.868, 6.532, 29.054], [1.868, 6.532, 30.788], [3.312, 5.698, 31.285], [1.868, 6.532, 26.565], [1.868, 6.532, 24.832], [3.314, 5.7, 24.338], [-0.002, -0.003, 21.033], [2.888, 1.67, 21.035], [0.002, 3.337, 21.035], [-1.927, 3.336, 19.398], [3.852, -0.001, 19.398], [0.964, 1.669, 19.398], [1.926, 0.0, 18.336], [-0.963, 1.668, 18.336], [1.926, 3.336, 18.335], [-0.0, -0.0, 17.272], [2.889, 1.668, 17.272], [0.0, 3.336, 17.272], [-1.926, 3.336, 15.636], [3.852, 0.0, 15.636], [0.963, 1.668, 15.636], [0.0, 0.0, 12.478], [2.889, 1.668, 12.478], [0.0, 3.336, 12.478], [-1.926, 3.336, 10.842], [3.852, 0.0, 10.842], [0.963, 1.668, 10.842], [1.926, 0.0, 9.779], [-0.963, 1.668, 9.779], [1.926, 3.336, 9.779], [0.0, 0.0, 8.717], [2.889, 1.668, 8.717], [0.0, 3.336, 8.717], [-1.926, 3.336, 7.08], [3.852, 0.0, 7.08], [0.963, 1.668, 7.08]]}}], "run_times": ["starting structure from the learned potential PET-MAD (58 atoms): 31 s on 16 vCPUs (AMD EPYC).", "r²SCAN+rVV10 relaxation in our DFT code (58 atoms): 116 s on 16 vCPUs (AMD EPYC).", "r²SCAN+rVV10 single point in our DFT code (58 atoms): 113 s on 16 vCPUs (AMD EPYC).", "r²SCAN+rVV10 single points on the whole and its two parts in our DFT code (58 atoms): 52 s on 16 vCPUs (AMD EPYC)."]}